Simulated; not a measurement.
{"formula": "Na2NpO2F4", "space_group": "C2/m", "property": "relaxed structure and formation energy", "method": {"name": "r²SCAN", "program": "dft", "known_error": "On compounds of Pa to Cm in our tests, with or without rVV10, it missed over 50 measured formation enthalpies by 0.07 to 0.08 eV per atom and 147 volumes by 2.2% on average."}, "notes": ["DFT took every step of the relaxation. No distortion of lower symmetry was looked for, except any that an order of spins or orbitals brings, so the crystal may be unstable against one.", "The values with spin–orbit coupling rest on a further run, with no atom moved and the spins started along c. All the others leave it out. With Pa to Cm we haven't tested the coupling's effect on the formation energy against measurement, and it can differ much between functionals and between programs.", "The hull is built from a list of measured and predicted phases of these elements, in the same method. Most of those were relaxed by a learned potential and then loosely by DFT, which in a few left the potential's cell as it was.", "In our tests the cohesive energies of Th to Cm missed by up to 1 eV per atom.", "The formation energy is relative to bcc Na, α-Np, O₂ molecules and F₂ molecules.", "Our list of phases has no other structure of this formula, so none was compared.", "A partly filled 5f shell has several states in r²SCAN, and a calculation can end in one that is up to 0.1 eV per atom above the lowest, with another gap and another ranking of the magnetic orders.", "The moments on neptunium are the spins alone, without the orbital moment, which opposes the spin and is usually as large or larger. The real moments on neptunium, and their order, may be quite different, or they may vanish.", "Neptunium has no stable isotope, so this crystal is radioactive.", "Its gap is called direct or indirect in the zone of the magnetic cell, which is twice as large as the crystal's primitive cell and folds its bands. r²SCAN puts the filled 5f levels of neptunium too high and the empty ones too low, so the real gap may be much wider than r²SCAN's, as it was by 1.5 to 2 eV in our tests of three dioxides.", "With spin–orbit coupling a gap in r²SCAN is usually too narrow, so it needn't be nearer the real one than the gap without.", "r²SCAN can choose the wrong magnetic order, or give one to a crystal that really has none."], "caution": "Some of these results are doubtful; see the notes after them.", "values": {"formation_energy_eV_per_atom": -3.096, "energy_above_hull_meV_per_atom": 28, "cohesive_energy_eV_per_atom": 4.84, "band_gap_eV": 1.56, "gap_is_direct": true, "least_direct_gap_eV": 1.56, "density_g_per_cm3": 5.15, "volume_Å3_per_atom": 14.0, "magnetic_order": "antiferromagnetic", "kind_of_order_is_decided_in_this_method": false, "net_moment_μB_per_formula_unit": 0.0, "formation_energy_with_spin_orbit_eV_per_atom": -3.113, "band_gap_with_spin_orbit_eV": 1.25, "dimensions_of_bonding": 3, "is_polar": false, "nearest_neighbours_Å": {"Np–O": 1.79, "Np–F": 2.2, "Na–O": 2.35}, "neighbours": {"Na": "1 O at 2.35 Å and 6 F (2 at 2.46, 2 at 2.47 and 2 at 2.53 Å) [2 more O at 3.11 Å]", "Np": "2 O at 1.79 Å (180° apart) and 4 F at 2.20 Å [NpO₂F₄ octahedron, uneven bonds, angles 73 to 107°]", "O": "1 Np at 1.79 Å and 1 Na at 2.35 Å", "F": "1 Np at 2.20 Å and 3 Na (1 at 2.46, 1 at 2.47 and 1 at 2.53 Å)"}, "shortest_distances_of_other_pairs_Å": {"Na–Na": 3.02, "Na–Np": 3.52}, "lowest_mixture_of_other_formulas": [{"formula": "NpO2F2", "space_group": "R-3m", "share_of_atoms": 0.556, "formation_energy_eV_per_atom": -3.262, "structure_is_from": "the Materials Project"}, {"formula": "NaF", "space_group": "Fm-3m", "share_of_atoms": 0.444, "formation_energy_eV_per_atom": -2.951, "structure_is_from": "the Materials Project"}], "energy_above_that_mixture_meV_per_atom": 28}, "structure": {"cell": {"a": 10.192, "b": 6.2, "c": 4.162, "beta": 106.61}, "sites": [["Na", "4i", 0.3778, 0, 0.6364], ["Np", "2a", 0, 0, 0], ["O", "4i", 0.1415, 0, 0.371], ["F", "8j", 0.0903, 0.2851, 0.8311]], "relaxed_in": "r²SCAN", "before_relaxation": {"source": "a calculated one from the Alexandria database", "space_group": "C2/m", "cell": {"a": 10.54, "b": 6.173, "c": 4.437, "beta": 107.76}, "sites": [["Na", "4i", 0.3769, 0, 0.6062], ["Np", "2a", 0, 0, 0], ["O", "4i", 0.1476, 0, 0.3468], ["F", "8j", 0.0826, 0.2787, 0.8176]]}}, "notes_on_the_results": {"notes": ["The lowest orders that were compared lie within 1 meV per magnetic atom of each other, so in this method the crystal would order only below about 10 K, if at all, unless other pairs of spins couple more strongly.", "Through its 1 O and 6 F, Na shares faces with 2 Na, edges with 2 Na and 2 Np, and corners with 3 Np. Through its 2 O and 4 F, Np shares edges with 4 Na, and corners with 6 Na.", "Started from a learned potential's guess instead, DFT relaxes the crystal into another form, which isn't clearly lower.", "The magnetic order is undecided, since the lowest states are too close to rank with confidence.", "The gap depends on the order: in r²SCAN and on the same k-points, another state, with a net moment of 1.0 μB per formula unit, has a gap that is 0.10 eV narrower."]}, "run_times": {"relaxation_and_ground_state": ["The learned potential PET-OMat, first guess at the structure, which DFT may not use (9 atoms): 11 s on 4 vCPUs (AMD EPYC).", "r²SCAN single point, 18 runs: from 7 s (9 atoms, 60 k-points, light settings) to 37 s (18 atoms, 36 k-points, spin-polarised, light settings) on 4 vCPUs (Intel Xeon), summing to 6.8 min.", "r²SCAN single point, 22 runs (spin-polarised): from 6 s (18 atoms, 36 k-points, light settings) to 58 s (18 atoms, 162 k-points) on 16 vCPUs, summing to 7.1 min.", "r²SCAN relaxation, 3 runs (9 atoms, spin-polarised): from 9 s (60 k-points, 2 steps) to 98 s (60 k-points, 14 steps) on 16 vCPUs (Intel Xeon), summing to 2.1 min.", "r²SCAN relaxation, 2 runs (9 atoms, 50 k-points, spin-polarised): 23 s (2 steps) and 69 s (9 steps) on 4 vCPUs (Intel Xeon).", "r²SCAN single point with band energies, 3 runs (18 atoms, spin-polarised): from 16 s (36 k-points, bands at 13 k-points) to 80 s (162 k-points, bands at 67 k-points) on 16 vCPUs (Intel Xeon), summing to 2.6 min.", "r²SCAN+SOC single point with band energies, 2 runs (18 atoms, 36 k-points): 2.3 min (bands at 13 k-points) and 5.6 min (with a search for the band edges over many further k-points) on 16 vCPUs.", "Together these used 5.8 vCPU-hours."]}}